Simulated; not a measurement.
{"material": "amorphous Si₅₆Mg₃₈Al₆ oxide", "nominal_atomic_percent": {"Al": 2.32, "Mg": 14.67, "O": 61.39, "Si": 21.62}, "how_its_cells_were_made": "The learned potential PET-MAD-S 1.6 cooled 6 melts of about 101 atoms (starting temperature 3700 to 4100 K) at 82 to 91 K/ps, with its pressure corrected to DFT's, to 45% of their starting temperature, and then to 300 K in a few ps. VASP, in r²SCAN+rVV10 without spin, then relaxed each glass's atoms and volume at 0 K. Springs kept the hot anions from pairing. So fast a quench leaves more disorder than a real glass has, and the composition may really crystallise or unmix.", "cell": "Number 4 of 6. One cell's values scatter about the glass's.", "atoms_in_the_cell": {"Al": 4, "Mg": 14, "O": 62, "Si": 21}, "structure": {"method": "A learned potential's quench, last relaxed in r²SCAN+rVV10 by our DFT code.", "cubic_cell_side_angstrom": 10.585, "positions_angstrom": {"Al": [[7.9, 7.69, 7.39], [2.53, 8.06, 5.45], [6.91, 6.37, 4.65], [9.04, 7.58, 10.5]], "Mg": [[3.19, 7.86, 8.18], [7.29, 8.26, 2.21], [6.18, 0.58, 4.16], [1.37, 0.54, 5.33], [3.07, 2.6, 0.23], [1.56, 4.09, 2.99], [3.18, 2.81, 7.63], [4.34, 5.29, 10.2], [6.3, 2.71, 1.62], [8.8, 2.95, 3.01], [3.23, 1.87, 3.54], [5.83, 5.07, 6.92], [6.45, 0.76, 7.85], [4.39, 6.24, 3.35]], "O": [[8.49, 5.76, 4.29], [3.1, 0.92, 6.25], [8.65, 6.63, 8.7], [3.78, 8.84, 6.42], [0.45, 4.84, 4.59], [9.27, 4.28, 10.34], [8.19, 2.35, 1.14], [5.62, 5.1, 4.77], [10.44, 10.39, 8.23], [1.7, 3.97, 6.49], [9.98, 10.28, 4.82], [7.63, 9.65, 3.57], [5.71, 0.14, 6.06], [5.31, 9.01, 1.56], [2.52, 6.61, 6.41], [9.71, 0.54, 2.47], [9.06, 8.62, 6.54], [5.11, 3.27, 0.15], [6.94, 3.67, 3.15], [0.48, 5.3, 8.64], [0.4, 1.92, 6.8], [8.79, 4.08, 7.67], [2.89, 7.9, 3.75], [6.86, 6.69, 6.41], [5.81, 4.87, 8.88], [2.2, 9.49, 9.08], [2.5, 1.57, 9.11], [3.9, 0.36, 0.22], [1.04, 5.33, 0.58], [9.04, 8.97, 1.16], [5.67, 0.94, 2.13], [6.35, 10.35, 10.27], [6.14, 7.22, 3.4], [2.81, 2.97, 2.05], [1.2, 9.12, 5.94], [10.49, 8.16, 9.63], [6.92, 8.93, 8.22], [10.43, 7.5, 4.53], [1.32, 2.37, 4.4], [9.48, 3.21, 5.33], [9.87, 6.06, 6.53], [6.9, 3.38, 5.97], [4.44, 10.41, 8.26], [2.77, 6.56, 9.5], [3.0, 5.06, 4.27], [8.46, 1.51, 7.21], [9.28, 6.38, 1.16], [4.39, 6.41, 1.28], [2.86, 8.64, 1.25], [7.22, 7.79, 0.03], [10.23, 4.03, 2.25], [4.02, 4.48, 6.78], [0.75, 9.08, 2.53], [7.32, 2.63, 9.37], [5.15, 2.33, 8.18], [8.0, 1.48, 4.18], [2.75, 10.5, 3.46], [9.81, 1.96, 9.41], [4.77, 8.18, 9.82], [0.49, 10.44, 0.26], [5.01, 2.35, 4.35], [2.75, 4.1, 9.57]], "Si": [[0.56, 3.27, 5.52], [8.78, 0.15, 3.77], [3.23, 0.2, 9.3], [2.35, 9.11, 2.75], [1.72, 5.35, 9.68], [8.68, 2.77, 10.27], [5.31, 10.54, 0.95], [6.36, 8.77, 9.71], [5.83, 3.29, 9.26], [9.93, 5.99, 4.92], [0.56, 9.58, 9.46], [4.24, 7.93, 0.83], [6.05, 3.55, 4.48], [4.22, 10.41, 6.59], [10.0, 1.32, 7.94], [10.29, 9.89, 1.58], [8.39, 3.03, 6.5], [9.6, 5.47, 8.01], [10.06, 5.01, 1.0], [10.23, 8.8, 5.51], [2.83, 5.07, 5.88]]}}, "density": {"method": "The volume that VASP's r²SCAN+rVV10 gave after the learned potential's quench.", "known_error": "It was 4% from the measured density (root mean square) in 45 oxide glasses and dense films.", "g_per_cm3": 2.84}, "thermal_conductivity": {"method": "Calculated by the harmonic theory of Allen and Feldman, in r²SCAN+rVV10 without spin, by our plane-wave PAW DFT code. That relaxed the cell's atoms again at its volume, to 0.003 eV/Å, and found its force constants by perturbation theory, at 500 eV and Γ. They were interpolated to 4×4×4 wavevectors, with the long-ranged forces of the Born charges. A mode's diffusivity sums its couplings to the others by the heat flux, and we gave that sum's delta function a Gaussian's standard deviation of 1.4 meV, which is four spacings of the lower half of the modes. The modes have Bose–Einstein statistics, and the structure is frozen at every temperature. Anharmonicity, the long free paths of sound waves, any electrons' heat and a film's interfaces are left out.", "known_error": "It usually reads low, and it failed its check on films. For about 55 bulk oxide glasses at room temperature, it gave a median 0.8 of the measured value, and 0.65 to 1.1 for eight in ten. About a quarter of those were measured as diffusivities, which we multiplied by our own heat capacities. For 19 oxide and nitride films the median was 0.8 too, but that range was 0.5 to 1.6, and it predicted the changes between one laboratory's films no better than assuming none. In–Zn and In–Ga–Zn oxides read 0.45 to 0.75, and no oxide of Hf or Zr could be checked. Other temperatures are nearly unchecked, and the cold values can be much lower still, as Si₃N₄'s was at 100 K.", "at_300_k_w_per_m_k": 1.04, "along_x_y_and_z_at_300_k_w_per_m_k": [1.07, 0.998, 1.05], "by_temperature_w_per_m_k": {"100 K": 0.481, "150 K": 0.701, "200 K": 0.854, "250 K": 0.961, "300 K": 1.04, "400 K": 1.14, "500 K": 1.21, "600 K": 1.25}}, "dielectric_response": {"method": "Perturbation theory in r²SCAN+rVV10 by our DFT code, on a shifted 2×2×2 mesh, with the ions' part from the harmonic modes at Γ. One soft mode can dominate that part in a cell.", "known_error": "These weren't themselves checked against measurements. In 356 oxide cells both constants were a median 2% above those of a method in VASP, whose static constant erred by about 25% against measured oxides. That one was 1.6 to 1.8 times too high for five of nine films with much La or Zr, and only 0.4 to 0.6 of the four highest measured constants, those of Nb₂O₅, SrTa₂O₆, LaLuO₃ and a bismuth borate.", "electronic_dielectric_constant": 2.59, "static_dielectric_constant": 7.7, "mean_born_charges_e": {"Al": 2.69, "Mg": 2.07, "O": -1.7, "Si": 3.13}}, "run_times": ["r²SCAN+rVV10 relaxation, perturbation theory with a field and Allen–Feldman sums in our DFT code (101 atoms): 437 s on 16 vCPUs (AMD EPYC)."]}